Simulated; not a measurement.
{"formula": "TlPbIrO4", "space_group": "Imma", "property": "Bader charges", "method": {"name": "r²SCAN, with Bader's analysis of the density", "program": "our DFT code", "known_error": "In our tests on over 100 crystals, our DFT code's and VASP's mean charges of an element differed by 0.01 e in the median, and by about 0.3 e at most, in perchlorates, where our DFT code's match a calculation with all the electrons."}, "notes": ["Sites are numbered by element in the order of the structure's list, and are given only where an element's atoms differ by 0.05 e or more.", "A Bader charge is not an oxidation state: in a salt it's usually smaller, and in an alloy it also counts how the atoms share the space.", "Our own script averages the atoms' charges, and gives any maximum of the density on a bond between two like atoms of a non-metal or metalloid to those atoms.", "Electrons between the atoms, as in an electride, count as an atom's unless the density has a maximum there.", "The values leave out spin–orbit coupling."], "caution": "The crystal's structure or ground state is in some doubt; see the notes after the results.", "structure": {"cell": {"a": 6.35, "b": 7.53, "c": 9.365}, "sites": [["Tl", "4e", 0, 0.25, 0.644], ["Pb", "4a", 0, 0, 0], ["Ir", "4c", 0.25, 0.25, 0.25], ["O", "8h", 0, 0.0856, 0.2465], ["O", "8i", 0.2357, 0.25, 0.0398]], "relaxed_in": "r²SCAN", "starting_structure": "a calculated one from the Alexandria database"}, "values": {"mean_charges_e": {"Tl": 0.76, "Pb": 1.56, "Ir": 1.78, "O": -1.02}, "charges_of_unlike_sites_e": {"O1": -0.98, "O2": -1.07}, "mean_basin_volumes_Å3": {"Tl": 28.5, "Pb": 20.0, "Ir": 12.8, "O": 12.7}}, "ground_state": {"method": "r²SCAN", "program": "our DFT code", "energy_above_hull_meV_per_atom": 90, "magnetic_order": "none"}, "notes_on_the_results": {"notes": ["The remaining notes are on the crystal's structure and ground state.", "The ground state's bands, in r²SCAN, touch or overlap only slightly, and that functional can close a real gap."]}, "run_times": {"this_property": ["Our DFT code, r²SCAN single point with Bader charges (14 atoms, 384 k-points): 13 s on 16 vCPUs (Intel Xeon)."]}}